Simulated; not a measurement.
{"formula": "Zn2MnNpO6", "space_group": "R-3", "property": "magnetic ground state among collinear orders", "method": {"name": "r²SCAN+U (U = 1.7 eV on Mn)", "program": "dft", "known_error": "On oxides and halides with a U in our tests, it told rightly whether a magnet has a net moment or is an antiferromagnet in 158 of 184, missed measured ordered moments by 0.3 μB on average, and gave an order to 10 of 11 that really have none."}, "notes": ["The moments are spins alone, and a site's is that within a sphere whose radius is about 0.4 of its atom's shortest bond.", "The values with spin–orbit coupling rest on a further run, with no atom moved and the spins started along c. All the others leave it out. A small change in an actinide's spin doesn't show that the coupling matters little.", "A partly filled 5f shell has several states in r²SCAN, and a calculation can end in one that is up to 0.1 eV per atom above the lowest, with another gap and another ranking of the magnetic orders.", "The moments on neptunium are the spins alone, without the orbital moment, which opposes the spin and is usually as large or larger. The real moments on neptunium, and their order, may be quite different, or they may vanish.", "The fillings of the 5f orbitals in these states weren't compared, so some of the difference between them may not be a coupling of the spins.", "r²SCAN puts the filled 5f levels of neptunium too high and the empty ones too low, so the real gap may be much wider than r²SCAN's, as it was by 1.5 to 2 eV in our tests of three dioxides."], "caution": "Some of these results are doubtful; see the notes after them.", "values": {"magnetic_order": "ferromagnetic", "kind_of_order_is_decided_in_this_method": true, "net_moment_μB_per_formula_unit": 6.0, "magnetisation_T": 0.58, "site_moments_μB": {"Mn": 4.09, "Np": 1.34, "O": -0.05}, "with_spin_orbit": {"sizes_of_spin_moments_μB": {"Mn": 4.1, "Np": 1.24}, "net_spin_moment_μB_per_formula_unit": 5.93}, "without_it_on_the_same_k_points": {"sizes_of_spin_moments_μB": {"Mn": 4.09, "Np": 1.34}, "net_spin_moment_μB_per_formula_unit": 6.0}, "list_of_orders": [{"order": "parallel spins", "energy_meV_per_magnetic_atom": 0}, {"order": "spins opposed in 1/4 of the Mn–Np pairs at 3.93 Å and 1/3 of the Mn–Mn pairs at 5.33 Å", "energy_meV_per_magnetic_atom": 25}, {"order": "spins opposed in 1/3 of the Mn–Np pairs at 3.93 Å and 2/3 of the Mn–Mn pairs at 5.33 Å", "energy_meV_per_magnetic_atom": 30}, {"order": "Mn opposed to Np (spins opposed in all of the Mn–Np pairs at 3.93 Å and none of the Mn–Mn pairs at 5.33 Å) (0.7 μB on Np)", "energy_meV_per_magnetic_atom": 85}]}, "structure": {"cell": {"a": 5.326, "c": 14.662}, "sites": [["Zn", "6c", 0, 0, 0.2861], ["Mn", "3a", 0, 0, 0], ["Np", "3b", 0, 0, 0.5], ["O", "18f", 0.0125, 0.3141, 0.5882]], "relaxed_in": "r²SCAN+U (U = 1.7 eV on Mn)", "starting_structure": "a calculated one from the Alexandria database"}, "ground_state": {"method": "r²SCAN+U", "program": "dft", "energy_above_hull_meV_per_atom": 73}, "notes_on_the_results": {"notes": ["By their coarse meshes of k-points, the list's energies can be several meV off.", "This is the lowest state found from eight collinear starts. The list's distances and energies, per Mn or Np atom, are from rougher runs with fewer k-points, on the structure relaxed from parallel spins. With the two compared states relaxed and with the full k-points, the best other state of short period (spins opposed in 1/3 of the Mn–Np pairs at 3.93 Å and 2/3 of Mn–Mn at 5.33 Å) lies 28 meV per Mn or Np atom higher. An order that turns over less often, as with two layers up and two down, or unevenly, as with one spin in four, lies closer to parallel spins, at +23 meV per Mn or Np atom with the full k-points, but isn't counted as the best other state. The list leaves out further states, from +49 up."]}}